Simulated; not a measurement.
{"formula": "GaF2", "space_group": "C2/c", "property": "Seebeck coefficient against doping and temperature", "of": {"carriers": "holes"}, "method": {"name": "Boltzmann equation at a constant relaxation time, on r²SCAN's bands with spin–orbit coupling", "program": "The DFT code and BoltzTraP2 26.3.1", "known_error": "In our only tests with gaps over 1 eV in r²SCAN, on three oxides and TiCoSb, whose gaps reach 2.2 eV, it fell short of all 14 measured coefficients, typically by a third."}, "notes": ["BoltzTraP2 interpolated the bands from 196 k-points that symmetry leaves distinct, and misses further points near the edges by about 1 meV.", "Each mass is that of one parabolic band with as many holes and the same conductivity or Seebeck coefficient.", "While one sign of carrier conducts, the coefficient depends on how the relaxation time changes with energy, and not on its length. The second set of values has scattering in proportion to the density of states, which in doped crystals missed measurements by more, nearly always falling short, and sometimes had the wrong sign.", "The highest power factor is sought among the dopings of 10¹⁷ to 10²¹ per cm³ that give the coefficient the carriers' own sign, and leave the Fermi level within 0.5 eV of the gap.", "Doping only moves the Fermi level in the static crystal's bands, which is crude at 10²¹ per cm³. Phonon drag and polarons are left out, and whether the crystal can be so doped or so heated isn't calculated.", "The remaining notes are on the crystal's structure and ground state.", "The gap of a halide in r²SCAN is typically 25 to 35% too narrow, by our tests."], "caution": "Some of these results are doubtful; see the notes after them.", "structure": {"cell": {"a": 12.691, "b": 4.897, "c": 5.381, "beta": 106.69}, "sites": [["Ga", "4c", 0.25, 0.25, 0], ["Ga", "4e", 0, 0.2469, 0.25], ["F", "8f", 0.1085, 0.1079, 0.9306], ["F", "8f", 0.2063, 0.4526, 0.681]], "relaxed_in": "r²SCAN", "starting_structure": "a calculated one from the Alexandria database"}, "values": {"net_doping_per_cm3": [1e+18, 1e+19, 1e+20, 1e+21], "seebeck_coefficient_microvolt_per_K": {"300 K": [611, 414, 223, 64], "600 K": [692, 493, 297, 112], "900 K": [732, 534, 336, 145]}, "seebeck_coefficient_with_scattering_by_density_of_states_microvolt_per_K": {"300 K": [554, 358, 174, 51], "600 K": [652, 454, 260, 88], "900 K": [698, 500, 303, 117]}, "seebeck_coefficient_by_axis_microvolt_per_K": {"best conducting": {"300 K": [614, 416, 226, 66], "600 K": [695, 497, 300, 115], "900 K": [738, 539, 342, 151]}, "second": {"300 K": [612, 414, 223, 64], "600 K": [691, 492, 296, 109], "900 K": [726, 528, 330, 134]}, "third": {"300 K": [576, 378, 182, 19], "600 K": [638, 439, 241, 56], "900 K": [675, 477, 279, 88]}}, "conductivity_over_relaxation_time_1e18_per_ohm_m_s": {"300 K": [0.015, 0.15, 1.5, 13], "600 K": [0.014, 0.14, 1.4, 12], "900 K": [0.012, 0.12, 1.2, 11]}, "conductivity_over_relaxation_time_by_axis_1e18_per_ohm_m_s": {"best conducting": {"300 K": [0.03, 0.3, 3.0, 27], "600 K": [0.028, 0.28, 2.7, 25], "900 K": [0.025, 0.25, 2.5, 23]}, "second": {"300 K": [0.014, 0.14, 1.3, 12], "600 K": [0.012, 0.12, 1.2, 11], "900 K": [0.011, 0.11, 1.1, 9.5]}, "third": {"300 K": [0.0025, 0.024, 0.22, 0.92], "600 K": [0.0015, 0.015, 0.14, 0.78], "900 K": [0.001, 0.01, 0.099, 0.65]}}, "fermi_level_below_the_valence_band_top_eV": {"300 K": [-0.12, -0.06, 0.01, 0.13], "600 K": [-0.29, -0.18, -0.05, 0.12], "900 K": [-0.49, -0.31, -0.13, 0.09]}, "conductivity_mass_in_electron_masses": {"300 K": [1.8, 1.8, 1.9, 2.2], "600 K": [2.0, 2.0, 2.1, 2.3], "900 K": [2.3, 2.3, 2.3, 2.5]}, "seebeck_mass_in_electron_masses": {"300 K": [2.5, 2.5, 2.5, 2.2], "600 K": [2.3, 2.3, 2.3, 2.1], "900 K": [2.1, 2.1, 2.1, 1.9]}, "highest_power_factor_over_relaxation_time_1e10_W_per_m_K2_s": {"300 K": 8.7, "600 K": 18, "900 K": 24}, "doping_at_that_power_factor_per_cm3": {"300 K": 3e+20, "600 K": 5e+20, "900 K": 7e+20}, "seebeck_coefficient_at_that_power_factor_microvolt_per_K": {"300 K": 151, "600 K": 168, "900 K": 175}, "gap_of_these_bands_eV": 3.04}, "ground_state": {"method": "r²SCAN", "program": "dft", "energy_above_hull_meV_per_atom": 96, "magnetic_order": "none"}, "notes_on_the_results": {"notes": ["The bands have a gap of 3.04 eV, against a gap of 3.04 eV without spin–orbit coupling.", "Within 0.3 eV of their top, the valence bands have maxima at the zone-boundary point k = (1, 0, 0) (one valley). Here k is in the reciprocal axes of the conventional cell. Valleys with a barrier of under 15 meV between them count as one.", "The values without an axis are for grains of all orientations side by side. In so low a symmetry the axes are the conductivity's principal ones, which are found anew at each doping and temperature. It can conduct under 5% as well along the third as it does at best, so the coefficient there is of little use."]}, "run_times": {"this_property": ["r²SCAN+SOC single point with band energies, 3 runs (12 atoms, 60 k-points): from 7 s (bands at 29 k-points) to 12 s (bands at 72 k-points) on 16 vCPUs, summing to 30 s.", "BoltzTraP2, band interpolation and Boltzmann transport (12 atoms, 4 bands, 196 irreducible k-points): 5 s on 4 vCPUs (Intel Xeon).", "BoltzTraP2, band interpolation and search for valleys (12 atoms, 4 bands, 196 irreducible k-points): 3 s on 4 vCPUs (Intel Xeon).", "Together these used 8.5 vCPU-minutes."]}}